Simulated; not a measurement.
{"formula": "BaSnO3", "space_group": "Pm-3m", "property": "effective masses", "method": {"name": "r²SCAN without spin–orbit coupling or phonons, as the bare bands' conductivity masses, averaged over each edge's carriers at 300 K", "program": "The DFT code and BoltzTraP2 26.3.1", "known_error": "In our tests against HSE06 with spin–orbit coupling, r²SCAN's mean masses were 8% off for the electrons of 12 semiconductors and 13% off for the holes of nine, which were mostly too light."}, "notes": ["The distance to the next band is the least at one k-point, among the states within 0.1 eV of the edge.", "The remaining notes are on the crystal's structure and ground state.", "The gap of an oxide of Zn, Cd, In or tetravalent Sn in r²SCAN is often half the real one."], "structure": {"cell": {"a": 4.131}, "sites": [["Ba", "1a", 0, 0, 0], ["Sn", "1b", 0.5, 0.5, 0.5], ["O", "3c", 0, 0.5, 0.5]], "relaxed_in": "r²SCAN", "starting_structure": "a calculated one from the Open Quantum Materials Database"}, "values": {"electron_mass_mₑ": 0.2, "electron_density_of_states_mass_mₑ": 0.2, "effective_density_of_conduction_states_at_300_K_per_cm3": 2.2e+18, "conduction_bottom_at": "Γ", "distance_to_the_next_conduction_band_eV": 3.92, "hole_mass_mₑ": 1.9, "hole_density_of_states_mass_mₑ": 6.4, "effective_density_of_valence_states_at_300_K_per_cm3": 4.1e+20, "valence_top_at": "R", "distance_to_the_next_valence_band_eV": 0.0}, "measured": ["The measured electron mass is about 0.19 mₑ (quoted by Aggoune et al., arXiv:2105.07817, 2021).", "A mass that is measured cold, with few carriers, is for the band's edge, and in a polar crystal is raised by phonons, unless it has been corrected for that. A light band usually flattens away from its edge, so a mean over warm carriers is somewhat heavier.", "Measured on BaSnO3 (Pm-3m): electron mass 0.35 m_e (film, 9e+19 carriers per cm³, La-doped, heteroepitaxial on SrTiO3, IR spectroscopy).", "Measured on BaSnO3 (cubic perovskite, Pm-3m): electron mass 0.19 m_e (film, 1.6e+19 carriers per cm³, at or below this carrier density)."], "ground_state": {"method": "r²SCAN", "program": "dft", "energy_above_hull_meV_per_atom": 0, "magnetic_order": "none"}, "notes_on_the_results": {"notes": ["Three bands meet at the valence top.", "The remaining notes are on the crystal's structure and ground state.", "The crystal's relaxation began in space group Pnma with 20 atoms in the primitive cell, and ended within 0.03 Å of the higher symmetry of space group Pm-3m."]}, "run_times": {"this_property": ["r²SCAN single point with band energies, 6 runs (5 atoms, 128 k-points): from 5 s (bands at 24 k-points) to 12 s (bands at 320 k-points) on 4 vCPUs (AMD EPYC), summing to 48 s.", "BoltzTraP2, band interpolation and Boltzmann transport (5 atoms, 4 bands, 318 irreducible k-points): 17 s on 4 vCPUs (Intel Xeon).", "Together these used 4.3 vCPU-minutes."]}}